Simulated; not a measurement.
{"formula": "CeRu4P12", "space_group": "Im-3", "property": "orbital make-up of the electronic states", "method": {"name": "r²SCAN, with Löwdin's projections of the states", "program": "our DFT code", "known_error": "In our tests on 61 crystals, our DFT code and VASP agreed within 0.05 eV on a centre and 1 point on a share nine times in ten, but another choice of orbitals often changes a share by 10 to 60% of itself, and typically moves a centre by 0.1 eV, or by 0.3 for an early metal's d and 0.7 for a metal's p."}, "notes": ["Our DFT code projects the states on free atoms' orbitals, made orthogonal by Löwdin's method, and our own script averages over energy, so counts and shares are approximate.", "A shell's centre is the mean energy of the middle 80% of its filled states, over all its element's atoms, and its marks are the means around their 10% and 90% points. Its count includes its share of the bonds, so a formally empty shell has one too.", "Energies are from the valence-band top, and states are counted down to −12 eV, or −17 for Ce 5d and P 3p. A shell may have gaps between its marks, so its centre is a mean and needn't be a level. Weight in a distant band can pull a mark far out, and the centre too.", "The shares of the highest filled and the lowest empty state are means over any states that are degenerate with them. Those within 0.3 eV can differ, since a flatter band nearby can outweigh that state.", "The rest of the states lies in shells that aren't named, such as most elements' outer s, or in no orbital, as between the atoms. Most metals' empty p shells aren't projected on, so their neighbours' counts and shares take in part of that weight.", "The d shell of Ce is wide enough to take in part of the neighbours' states, so its weight in the filled states can be too high.", "These states are calculated without spin–orbit coupling, which would split Ce 4f.", "The remaining notes are on the crystal's structure and ground state.", "r²SCAN leaves the 4f electron of trivalent Ce at the Fermi level, which can make an insulator a metal. A partly filled 4f shell has several states in r²SCAN, and a calculation can end in one that is up to 0.1 eV per atom above the lowest.", "In our tests on intermetallic compounds and pnictides of trivalent Ce, HSE06 narrowed the gap in over a third, and widened it in most others. So the gap in r²SCAN can be too wide as well as too narrow.", "r²SCAN can choose the wrong magnetic order, or give one to a crystal that really has none."], "caution": "The crystal's structure or ground state is in some doubt; see the notes after the results.", "structure": {"cell": {"a": 8.065}, "sites": [["Ce", "2a", 0, 0, 0], ["Ru", "8c", 0.25, 0.25, 0.25], ["P", "24g", 0, 0.1436, 0.3567]], "relaxed_in": "r²SCAN", "starting_structure": "a calculated one from the Materials Project"}, "values": {"filled_shells": {"Ce 5d": {"electrons_per_atom": 2.2, "centre_eV": -4.11, "lower_mark_eV": null, "upper_mark_eV": -0.9}, "Ce 4f": {"electrons_per_atom": 1.2, "centre_eV": -0.74, "lower_mark_eV": -2.6, "upper_mark_eV": -0.1}, "Ru 4d": {"electrons_per_atom": 7.4, "centre_eV": -2.49, "lower_mark_eV": -5.9, "upper_mark_eV": -0.8}, "P 3p": {"electrons_per_atom": 3.3, "centre_eV": -3.9, "lower_mark_eV": -8.6, "upper_mark_eV": -0.9}}, "shares_within_0.3_eV_of_the_valence_band_top_percent": {"P 3p": 49, "Ce 4f": 27, "Ru 4d": 16, "Ce 5d": 2, "the rest": 7}, "shares_within_0.3_eV_of_the_conduction_band_bottom_percent": {"Ce 4f": 77, "P 3p": 13, "Ru 4d": 6, "Ce 5d": 1, "the rest": 3}, "shares_of_the_highest_filled_state_percent": {"P 3p": 96, "the rest": 4}, "shares_of_the_lowest_empty_state_percent": {"Ce 4f": 45, "P 3p": 34, "Ru 4d": 14, "the rest": 8}}, "ground_state": {"method": "r²SCAN", "program": "our DFT code", "energy_above_hull_meV_per_atom": 0, "magnetic_order": "antiferromagnetic", "kind_of_order_is_decided_in_this_method": false}, "notes_on_the_results": {"notes": ["Part of Ce 5d lies far down, among the s bands, which pull its lower mark down to −10.8 eV, so that isn't given as a value.", "The remaining notes are on the crystal's structure and ground state.", "The magnetic order is undecided, since the states that were compared may fill their orbitals differently."]}, "run_times": {"this_property": ["Our DFT code, r²SCAN single point with density of states (34 atoms, 4×4×4 k-mesh, 7×7×7 k-mesh for the density of states, spin-polarised): 79 s on 16 vCPUs (AMD EPYC)."]}}